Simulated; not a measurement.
{"formula": "CaYO2(O2)", "space_group": "Cm", "property": "refractive index and optical absorption", "method": {"name": "r²SCAN by independent particles, moved to HSE06's gap, without excitons, local fields, phonons or spin–orbit coupling", "program": "dft", "known_error": "We have no test on magnets, and in our tests on 54 other crystals with direct gaps over 1.2 eV, it missed the refractive index measured below the gap by 3% on average."}, "notes": ["The onsets share the error of HSE06's gap. We have no test on such magnets, and in our tests on 44 magnetic insulators of 3d metals HSE06 missed the measured gap by 0.7 eV on average.", "The remaining notes are on the crystal's structure and ground state.", "Where the moments lie on non-metals, the gap in r²SCAN can be far narrower than a hybrid functional's.", "r²SCAN can choose the wrong magnetic order, or give one to a crystal that really has none."], "caution": "Some of these results are doubtful; see the notes after them.", "structure": {"cell": {"a": 6.779, "b": 3.711, "c": 6.678, "beta": 96.44}, "sites": [["Ca", "2a", 0, 0, 0], ["Y", "2a", 0.3694, 0, 0.4048], ["O", "2a", 0.0413, 0, 0.3717], ["O", "2a", 0.3343, 0, 0.0804], ["O", "2a", 0.598, 0, 0.7319], ["O", "2a", 0.7768, 0, 0.6678]], "relaxed_in": "r²SCAN", "starting_structure": "a calculated one from the Alexandria database"}, "values": {"refractive_index_at_long_wavelengths": 1.84, "electronic_permittivity": 3.4, "refractive_index_at_589_nm": 1.96, "refractive_index_at_589_nm_by_polarisation": {"along b": 1.87, "at 19° from c": 1.87, "at 13° from a": 2.12}, "birefringence_at_long_wavelengths": 0.197, "birefringence_at_589_nm": 0.256, "abbe_number": null, "onset_of_direct_absorption_at_1_per_μm_eV": 2.43, "onset_above_band_gap_eV": 0.3, "onset_of_direct_absorption_at_10_per_μm_eV": 2.67, "direct_absorption_at_589_nm_per_μm": 0, "efficiency_of_an_ideal_solar_cell_0.5_μm_thick_by_direct_absorption_percent": 12.6}, "ground_state": {"method": "r²SCAN", "program": "dft", "energy_above_hull_meV_per_atom": 104, "magnetic_order": "antiferromagnetic"}, "notes_on_the_results": {"notes": ["Every transition is moved up by 1.63 eV, which makes the least direct gap 2.30 eV, as in HSE06. The band gap in HSE06 is 2.13 eV, and without phonons nothing is absorbed between the two.", "The transition across r²SCAN's least direct gap is forbidden or nearly so: its Kane energy 2|p|²/m is under 0.01 eV. No transition at that point up to 3.0 eV higher has a mean Kane energy of 1 eV.", "Some polarisation reaches 1 per μm at 2.36 eV, and at 2.45 eV all of them do, a spread of 0.09 eV. The first polarisation lies along b and the last nearly perpendicular to the ab plane, 90° apart.", "Up to 9 eV, the mean ε₂, smoothed, has peaks of 1.4 at 2.7 eV, 1.1 at 4.0 eV and 3.2 at 7.3 eV.", "The mean index rises by 0.2840 from 656 to 486 nm, for an Abbe number of 3.4, which doesn't count, since the crystal absorbs at or near those wavelengths.", "Sunlight (AM1.5G) offers 12.0 mA/cm² above the band gap of 2.13 eV, of which a film 500 nm thick on a mirror, with no reflection at its front, absorbs 7.6 by direct transitions. With only the radiative loss of a perfect absorber with that gap, a film's efficiency would be 12.6%. That is as uncertain as the absorption near the edge.", "The shift exceeds the gap that it corrects, so the strength of the absorption near the edge is uncertain. Where that absorption is strong, the index is uncertain too, even at long wavelengths. In a magnet one shift for all transitions is crude, and those within an ion's own shell, which colour many such crystals, are missing. Local fields, which are strong in a molecule or a molecular ion, would lower the index most along its bonds, and can halve the birefringence."]}, "run_times": {"this_property": ["HSE06 single point with band energies (12 atoms, 48 k-points, bands at 5 k-points, spin-polarised): 43 s on 16 vCPUs (AMD EPYC).", "r²SCAN single point with independent-particle optics, 2 runs (12 atoms, 250 k-points, spin-polarised): 21 s (1 k-point for the optics, 36 empty bands) and 2.8 min (57 empty bands) on 16 vCPUs (AMD EPYC).", "Together these used 62 vCPU-minutes."]}}